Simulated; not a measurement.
{"formula": "Sc4NiRu2Sn", "space_group": "R-3m", "property": "optical response and colour of a metal", "method": {"name": "r²SCAN", "program": "dft", "known_error": "In our tests on 21 metals, its reflectance near 633 nm missed the measured one by 4 percentage points in the median, but by 19 to 28 in copper, TiN and AuAl₂, and in an earlier test by 38 in VN."}, "notes": ["The spectrum is that of independent particles, without local fields or spin–orbit coupling. The free electrons' damping isn't calculated, but taken as 0.1 eV. The transitions between bands are smeared by 0.1 eV, and their lifetimes, which would smooth peaks and dips, are left out.", "A reflectance is a flat surface's at normal incidence, and the colour is that of its mirror reflection in daylight. They and ε are means over polarisations. The film is free-standing and has that mean ε, and the sunlight is AM1.5G. The sphere is far smaller than the wavelength, and a value for a range is a mean over photon energy. The dip is the lowest clear local minimum from 390 to 750 nm, and its place is only rough.", "These are the figures of the magnetic order that is given, and can change much with that order. The plasma energy and colour can be far off if the moments are false.", "The lowest plasmon is taken as the first energy at which ε₁ rises through zero with an ε₂ under 2, or under 5 if that zero is sharp. The strongest peak of energy loss can lie far higher. Over 8 eV ε₁ often grazes zero, so the plasmon can be many eV wide, and another zero could have counted. Its energy hasn't been tested against measurement."], "caution": "The crystal's structure or ground state is in some doubt; see the notes after the results.", "structure": {"cell": {"a": 4.621, "c": 22.778}, "sites": [["Sc", "6c", 0, 0, 0.1167], ["Sc", "6c", 0, 0, 0.3692], ["Ni", "3a", 0, 0, 0], ["Ru", "6c", 0, 0, 0.2494], ["Sn", "3b", 0, 0, 0.5]], "relaxed_in": "r²SCAN", "starting_structure": "a calculated one from the Alexandria database"}, "values": {"unscreened_plasma_energy_of_free_electrons_eV": 3.64, "least_unscreened_plasma_energy_over_polarisations_eV": 3.36, "polarisation_of_plasmon_and_onset": "across c", "lowest_plasmon_eV": 13.81, "interband_onset_eV": null, "reflectance_percent": {"450 nm": 43, "550 nm": 38, "633 nm": 41, "650 nm": 42}, "permittivity_at_633_nm": {"ε1": 1.8, "ε2": 11}, "dip_in_reflectance": {"wavelength_nm": 560, "reflectance_percent": 37}, "interband_ε2": {"0.5 eV": 68, "0.75 eV": 65, "1 eV": 43, "1.25 eV": 23, "1.5 eV": 15, "2 eV": 11, "3 eV": 15, "5 eV": 10}, "colour_CIELAB": {"L*": 69, "a*": 2, "b*": -4, "C*": 5}, "sunlight_absorbed_by_an_opaque_piece_percent": 45, "daylight_through_a_10_nm_film_percent": 36, "width_of_hyperbolic_range_eV": 0.0, "absorption_of_a_small_sphere_in_water_um2_per_um3": {"400 to 700 nm": 14, "700 to 1350 nm": 7.3}, "mean_interband_ε2_from_800_to_2500_nm": 41}, "ground_state": {"method": "r²SCAN", "program": "dft", "energy_above_hull_meV_per_atom": 67, "magnetic_order": "ferromagnetic", "kind_of_order_is_decided_in_this_method": false}, "notes_on_the_results": {"notes": ["The free electrons' plasma energy is 3.64 eV (3.8 across c and 3.4 along c). The plasmon is given for light polarised across c, where the crystal conducts best. That polarisation's ε₁ first rises through zero at 1.80 eV, but with an ε₂ of 12 that is too damped to count as a plasmon. The lowest zero that is sharp, or has little loss, is the plasmon at 13.81 eV.", "Up to 8 eV, the mean ε₂ of the transitions between bands has a local peak of 18 at 3.7 eV. For light polarised across c, the ε₂ of the transitions between bands is already over 1 at 0.3 eV, the lowest energy that is looked at, so no onset is given. A clear window, in which it stays under 1 just above the plasmon, is looked for only where the plasmon lies under 5 eV.", "At 633 nm, depending on the polarisation, it reflects 43% across c and 39% along c, a contrast of 4 points.", "Between 0.5 and 5 eV, a small sphere of it in water absorbs with its most prominent peak at 1.80 eV, where its cross-section for each volume is 16 μm² per μm³ and ε is −1.0 + 10i for the polarisation that absorbs most. By 5 eV that cross-section has risen further, to 52. The sphere's plasmon needs ε₁ near −3.5 and a small ε₂.", "From 0.41 eV to 0.67 eV, ε₁ is negative for one polarisation and positive for another, and that is the widest of several such stretches. But to count as hyperbolic it has to be larger in size than ε₂ in both, and no such range is 0.05 eV wide. Within that stretch it comes nearest at 0.53 eV, where ε is −20 + 72i across c and 6.4 + 81i along c.", "The remaining notes are on the crystal's structure and ground state.", "The magnetic order is undecided, since the lowest states are too close to rank with confidence. DFT often gives a metal weak moments that the real one lacks, so this one's may not be real."]}, "run_times": {"this_property": ["r²SCAN single point with independent-particle optics (8 atoms, 784 k-points, 133 bands, k·p interpolation between the k-points, spin-polarised): 73 s on 16 vCPUs (AMD EPYC)."]}}